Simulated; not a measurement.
{"formula": "BaCu4O4", "space_group": "P4/nbm", "property": "Bader charges", "method": {"name": "r²SCAN+U (U = 3 eV on Cu), with Bader's analysis of the density", "program": "our DFT code", "known_error": "In our tests on over 100 crystals, our DFT code's and VASP's mean charges of an element differed by 0.01 e in the median, and by about 0.3 e at most, in perchlorates, where our DFT code's match a calculation with all the electrons."}, "notes": ["Sites are numbered by element in the order of the structure's list, and are given only where an element's atoms differ by 0.05 e or more.", "A Bader charge is not an oxidation state: in a salt it's usually smaller, and in an alloy it also counts how the atoms share the space.", "Our own script averages the atoms' charges, and gives any maximum of the density on a bond between two like atoms of a non-metal or metalloid to those atoms.", "Electrons between the atoms, as in an electride, count as an atom's unless the density has a maximum there.", "The remaining notes are on the crystal's structure and ground state.", "r²SCAN+U can choose the wrong magnetic order, or give one to a crystal that really has none."], "caution": "The crystal's structure or ground state is in some doubt; see the notes after the results.", "structure": {"origin_choice": 2, "cell": {"a": 6.321, "c": 6.61}, "sites": [["Ba", "2a", 0.25, 0.25, 0], ["Cu", "4f", 0, 0, 0.5], ["Cu", "4h", 0.75, 0.25, 0.2833], ["O", "8m", 0.0486, 0.9514, 0.2355]], "relaxed_in": "r²SCAN+U (U = 3 eV on Cu)", "starting_structure": "a calculated one from the Materials Project"}, "values": {"mean_charges_e": {"Ba": 1.64, "Cu": 0.72, "O": -1.13}, "charges_of_unlike_sites_e": {"Cu1": 0.68, "Cu2": 0.77}, "mean_basin_volumes_Å3": {"Ba": 23.1, "Cu": 13.5, "O": 13.7}}, "ground_state": {"method": "r²SCAN+U", "program": "our DFT code", "energy_above_hull_meV_per_atom": 107, "magnetic_order": "ferromagnetic", "kind_of_order_is_decided_in_this_method": false}, "notes_on_the_results": {"notes": ["The remaining notes are on the crystal's structure and ground state.", "The magnetic order is undecided, since the lowest states are too close to rank with confidence.", "The crystal comes out as a metal with its U, which suits insulators: a U favours moments, and an order of charges or orbitals that would open a gap can be missed."]}, "run_times": {"this_property": ["Our DFT code, r²SCAN+U single point with Bader charges (18 atoms, 392 k-points, spin-polarised): 48 s on 16 vCPUs (AMD EPYC)."]}}